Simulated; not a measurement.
{"formula": "RuRhZnSn", "space_group": "F-43m", "property": "surface energy and work function", "of": {"face": "(1 1 1)", "terminations": ["Zn, with Ru at 0.89 Å beneath it as cut", "Rh, with Sn at 0.89 Å beneath it as cut"]}, "method": {"name": "r²SCAN on a slab", "program": "dft", "known_error": "In our r²SCAN tests, work functions were 0.2 eV too low on average and up to 0.7 (37 faces of 16 crystals), and five elements' mean surface energies within 21% of measurement; compounds' are untested."}, "notes": ["The surface stress is rough: in our test on one face of a metal, it went from 0.8 to 1.9 N/m with the mesh and the thickness.", "The cut breaks 18.1 Rh–Zn (2.68 Å), 18.1 Ru–Rh (3.10 Å), 18.1 Zn–Sn (3.10 Å), 6.0 Rh–Sn (2.68 Å), 6.0 Ru–Sn (2.68 Å) and 6.0 Ru–Zn (2.68 Å) bonds per nm², for the two new faces together.", "The slab's two sides differ, so its energy and stress are their means, and any pair of numbers is in the order of the terminations.", "The slab is bare and stoichiometric. A learned potential (PET-OMat) chose its cut and starting positions, from which r²SCAN relaxed it, with its middle held. A reconstruction may have been missed, and no other thickness was tried.", "The values leave out spin–orbit coupling."], "structure": {"cell": {"a": 6.195}, "sites": [["Ru", "4a", 0, 0, 0], ["Rh", "4b", 0.5, 0.5, 0.5], ["Zn", "4c", 0.25, 0.25, 0.25], ["Sn", "4d", 0.75, 0.75, 0.75]], "relaxed_in": "r²SCAN", "starting_structure": "a calculated one from the Alexandria database", "slab": {"atoms": 16, "thickness_A": 14.3, "surface_cell": {"a": 4.38, "b": 4.38, "gamma": 120.0}}}, "values": {"mean_surface_energy_J_per_m2": 2.06, "work_function_eV": [4.5, 4.67], "mean_tensile_surface_stress_averaged_over_directions_N_per_m": 1.1, "outer_atoms_move_out_from_slab_middle_A": [{"Zn": -0.14}, {"Rh": -0.21}]}, "ground_state": {"method": "r²SCAN", "program": "dft", "energy_above_hull_meV_per_atom": 2, "magnetic_order": "none"}, "notes_on_the_results": {"notes": ["Another cut of this face gives 2.04 J/m², as the mean of its two sides."]}, "run_times": {"this_property": ["The learned potential PET-OMat, first guess at the structure, which DFT may not use (4 atoms): 8 s on 4 vCPUs (AMD EPYC).", "The learned potential PET-OMat, screening and relaxations of candidate slabs, 3 runs (at most 112 atoms): from 17 s (1 face) to 58 s (8 faces) on 16 vCPUs (AMD EPYC), summing to 95 s.", "r²SCAN relaxation in a fixed cell, 6 runs (cell with vacuum): from 9 s (16 atoms, 81 k-points, 5 steps) to 2.0 min (40 atoms, 36 k-points, 6 steps) on 16 vCPUs, summing to 5.8 min.", "r²SCAN single point, 6 runs: from 24 s (20 atoms, 169 k-points, cell with vacuum) to 74 s (28 atoms, 117 k-points, cell with vacuum) on 16 vCPUs, summing to 4.5 min.", "r²SCAN single point, 5 runs: from 53 s (4 atoms, 3,549 k-points) to 2.1 min (8 atoms, 1,701 k-points) on 4 vCPUs (Intel Xeon), summing to 7.1 min.", "Together these used 3.6 vCPU-hours.", "These runs were for 6 cuts of its faces together."]}}